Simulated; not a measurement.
{"formula": "NbIr4Al5", "space_group": "P4/mmm", "property": "optical response and colour of a metal", "method": {"name": "r²SCAN", "program": "dft", "known_error": "In our tests on 21 metals, its reflectance near 633 nm missed the measured one by 4 percentage points in the median, but by 19 to 28 in copper, TiN and AuAl₂, and in an earlier test by 38 in VN."}, "notes": ["The spectrum is that of independent particles, without local fields or spin–orbit coupling. The free electrons' damping isn't calculated, but taken as 0.1 eV. The transitions between bands are smeared by 0.1 eV, and their lifetimes, which would smooth peaks and dips, are left out.", "A reflectance is a flat surface's at normal incidence, and the colour is that of its mirror reflection in daylight. They and ε are means over polarisations. The film is free-standing and has that mean ε, and the sunlight is AM1.5G. The sphere is far smaller than the wavelength, and a value for a range is a mean over photon energy. The dip is the lowest clear local minimum from 390 to 750 nm, and its place is only rough.", "The lowest plasmon is taken as the first energy at which ε₁ rises through zero with an ε₂ under 2, or under 5 if that zero is sharp. The strongest peak of energy loss can lie far higher. Over 8 eV ε₁ often grazes zero, so the plasmon can be many eV wide, and another zero could have counted. Its energy hasn't been tested against measurement."], "values": {"unscreened_plasma_energy_of_free_electrons_eV": 4.24, "least_unscreened_plasma_energy_over_polarisations_eV": 4.11, "polarisation_of_plasmon_and_onset": "none, as they are those of the mean ε", "lowest_plasmon_eV": 23.07, "interband_onset_eV": null, "reflectance_percent": {"450 nm": 42, "550 nm": 48, "633 nm": 52, "650 nm": 53}, "permittivity_at_633_nm": {"ε1": -0.13, "ε2": 18}, "dip_in_reflectance": {"wavelength_nm": 440, "reflectance_percent": 42}, "interband_ε2": {"0.5 eV": 49, "0.75 eV": 31, "1 eV": 26, "1.25 eV": 29, "1.5 eV": 26, "2 eV": 17, "3 eV": 13, "5 eV": 8.1}, "plasmonic_quality_−ε1/ε2_at_633_nm": 0.01, "colour_CIELAB": {"L*": 75, "a*": 1, "b*": 6, "C*": 6}, "sunlight_absorbed_by_an_opaque_piece_percent": 46, "daylight_through_a_10_nm_film_percent": 29, "width_of_hyperbolic_range_eV": 0.0, "absorption_of_a_small_sphere_in_water_um2_per_um3": {"400 to 700 nm": 16, "700 to 1350 nm": 5.4}, "mean_interband_ε2_from_800_to_2500_nm": 30}, "structure": {"cell": {"a": 2.964, "c": 15.995}, "sites": [["Nb", "1a", 0, 0, 0], ["Ir", "2g", 0, 0, 0.2153], ["Ir", "2g", 0, 0, 0.4056], ["Al", "1d", 0.5, 0.5, 0.5], ["Al", "2h", 0.5, 0.5, 0.1206], ["Al", "2h", 0.5, 0.5, 0.3098]], "relaxed_in": "r²SCAN", "starting_structure": "a calculated one from the Alexandria database"}, "ground_state": {"method": "r²SCAN", "program": "dft", "energy_above_hull_meV_per_atom": 28, "magnetic_order": "none"}, "notes_on_the_results": {"notes": ["The free electrons' plasma energy is 4.24 eV (4.3 across c and 4.1 along c). The mean ε₁ first rises through zero at 0.98 eV, but with an ε₂ of 28 that is too damped to count as a plasmon. The lowest zero that is sharp, or has little loss, is the plasmon at 23.07 eV.", "The mean ε₂ of the transitions between bands is already over 1 at 0.3 eV, the lowest energy that is looked at, so no onset is given. A clear window, in which it stays under 1 just above the plasmon, is looked for only where the plasmon lies under 5 eV.", "At 633 nm, by axis, ε is 0.21 + 16i across c and −0.81 + 22i along c. Depending on the polarisation, it reflects 50% across c and 56% along c, a contrast of 6 points.", "The absorption of a small sphere of it in water has no strong, clear peak between 0.5 and 5 eV, but rises to 59 μm² per μm³ by 5 eV. The sphere's plasmon needs ε₁ near −3.5 and a small ε₂.", "From 1.94 eV to 2.77 eV, ε₁ is negative for one polarisation and positive for another, and that is the widest of several such stretches. But to count as hyperbolic it has to be larger in size than ε₂ in both, and no such range is 0.05 eV wide. Within that stretch it comes nearest at 2.44 eV, where ε is 3.3 + 13i across c and −2.4 + 15i along c."]}, "run_times": {"this_property": ["r²SCAN single point with independent-particle optics (10 atoms, 484 k-points, 242-point k-mesh for the optics, 118 bands, k·p interpolation between the k-points): 2.1 min on 4 vCPUs (AMD EPYC)."]}}